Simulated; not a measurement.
{"formula": "Ni12Sn3As", "space_group": "P4/mmm", "property": "Bader charges", "method": {"name": "r²SCAN, with Bader's analysis of the density", "program": "our DFT code", "known_error": "In our tests on over 100 crystals, our DFT code's and VASP's mean charges of an element differed by 0.01 e in the median, and by about 0.3 e at most, in perchlorates, where our DFT code's match a calculation with all the electrons."}, "notes": ["Sites are numbered by element in the order of the structure's list, and are given only where an element's atoms differ by 0.05 e or more.", "A Bader charge is not an oxidation state: in a salt it's usually smaller, and in an alloy it also counts how the atoms share the space.", "Our own script averages the atoms' charges, and gives any maximum of the density on a bond between two like atoms of a non-metal or metalloid to those atoms.", "Electrons between the atoms, as in an electride, count as an atom's unless the density has a maximum there.", "The values leave out spin–orbit coupling."], "structure": {"cell": {"a": 3.658, "c": 14.577}, "sites": [["Ni", "1a", 0, 0, 0], ["Ni", "1b", 0, 0, 0.5], ["Ni", "2g", 0, 0, 0.2567], ["Ni", "4i", 0, 0.5, 0.1276], ["Ni", "4i", 0, 0.5, 0.3846], ["Sn", "1c", 0.5, 0.5, 0], ["Sn", "2h", 0.5, 0.5, 0.254], ["As", "1d", 0.5, 0.5, 0.5]], "relaxed_in": "r²SCAN", "starting_structure": "a calculated one from the Alexandria database"}, "values": {"mean_charges_e": {"Ni": -0.13, "Sn": 0.58, "As": -0.15}, "charges_of_unlike_sites_e": {"Ni1": -0.21, "Ni2": 0.04, "Ni3": -0.19, "Ni4": -0.19, "Ni5": -0.06}, "mean_basin_volumes_Å3": {"Ni": 11.4, "Sn": 14.7, "As": 14.1}}, "ground_state": {"method": "r²SCAN", "program": "our DFT code", "energy_above_hull_meV_per_atom": 22, "magnetic_order": "none"}, "run_times": {"this_property": ["Our DFT code, r²SCAN single point with Bader charges (16 atoms, 1,176 k-points): 23 s on 16 vCPUs (AMD EPYC)."]}}